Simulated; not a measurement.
{"formula": "Ca3Si9B36C", "space_group": "R3m", "property": "band gap under pressure", "method": {"name": "r²SCAN, from cells of slightly less and more volume with the shape and atoms relaxed, at 0 K", "program": "dft", "known_error": "In our tests of r²SCAN on nine mostly stiff crystals without moments, the gap's dE/d ln V was on average 1.0 eV from the measured one and its dE/dP 7 meV per GPa, though a soft crystal's error per GPa can be many times that."}, "notes": ["The remaining notes are on the crystal's structure and ground state.", "The gap in r²SCAN is typically 20 to 30% too narrow, by our tests."], "structure": {"cell": {"a": 10.146, "c": 16.558}, "sites": [["Ca", "9b", 0.1661, 0.8339, 0], ["Si", "3a", 0, 0, 0.0945], ["Si", "3a", 0, 0, 0.2364], ["Si", "3a", 0, 0, 0.7116], ["Si", "9b", 0.1325, 0.8675, 0.2728], ["Si", "9b", 0.1999, 0.8001, 0.7288], ["B", "9b", 0.0858, 0.9142, 0.5632], ["B", "9b", 0.1432, 0.8568, 0.3982], ["B", "9b", 0.1855, 0.8145, 0.6034], ["B", "9b", 0.2366, 0.7634, 0.4367], ["B", "18c", 0.0007, 0.1783, 0.8642], ["B", "18c", 0.0069, 0.2952, 0.5518], ["B", "18c", 0.0393, 0.3631, 0.4505], ["B", "18c", 0.1603, 0.4908, 0.1356], ["C", "3a", 0, 0, 0.6006]], "relaxed_in": "r²SCAN", "starting_structure": "a guess, made by putting other elements into another crystal's structure, and relaxing or resizing it with learned potentials"}, "values": {"gap_slope_with_pressure_meV_per_GPa": -8.5, "gap_slope_with_log_volume_eV": 1.42, "least_direct_gap_slope_with_log_volume_eV": 1.16, "hydrostatic_bulk_modulus_GPa": 168}, "ground_state": {"method": "r²SCAN", "program": "dft", "energy_above_hull_meV_per_atom": 0, "band_gap_eV": 1.87, "magnetic_order": "none"}, "notes_on_the_results": {"notes": ["With 2% less and more volume (steps of 0.02 in ln V), and the shape and atoms relaxed, the pressure changes by +3.48 and −3.22 GPa, which is a bulk modulus of 168 GPa. Each 1% of volume changes a by 0.32% and c by 0.36%.", "The r²SCAN gap changes by −29 meV when squeezed and by +28 meV when stretched, so dE/d ln V is 1.42 eV and dE/dP is −8.5 meV per GPa.", "The least direct gap changes by −23 meV when squeezed and by +23 meV when stretched, so its dE/d ln V is 1.16 eV and its dE/dP is −6.9 meV per GPa."]}, "run_times": {"this_property": ["r²SCAN relaxation in a fixed cell, 5 runs (49 atoms, 80 k-points): from 21 s (1 step) to 51 s (3 steps) on 16 vCPUs (AMD EPYC), summing to 2.9 min.", "r²SCAN single point with band energies, 3 runs (49 atoms, 3×3×3 k-mesh, bands at 25 k-points): 22 to 29 s each on 16 vCPUs (AMD EPYC), summing to 75 s.", "Together these used 67 vCPU-minutes."]}}